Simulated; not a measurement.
{"formula": "YHfRh", "space_group": "Imma", "property": "orbital make-up of the electronic states", "method": {"name": "r²SCAN, with Löwdin's projections of the states", "program": "our DFT code", "known_error": "In our tests on 61 crystals, our DFT code and VASP agreed within 0.05 eV on a centre and 1 point on a share nine times in ten, but another choice of orbitals often changes a share by 10 to 60% of itself, and typically moves a centre by 0.1 eV, or by 0.3 for an early metal's d and 0.7 for a metal's p."}, "notes": ["Our DFT code projects the states on free atoms' orbitals, made orthogonal by Löwdin's method, and our own script averages over energy, so counts and shares are approximate.", "A shell's centre is the mean energy of the middle 80% of its filled states, over all its element's atoms, and its marks are the means around their 10% and 90% points. Its count includes its share of the bonds, so a formally empty shell has one too.", "Energies are from the Fermi level, and states are counted down to −12 eV, or −17 for Y 4d and Hf 5d. A shell may have gaps between its marks, so its centre is a mean and needn't be a level. Weight in a distant band can pull a mark far out, and the centre too.", "Densities of states are of both spins, and are converged to about 5%, except beside narrow peaks and in dips. Those at the Fermi level are averaged over about 0.1 eV, so beside a steep edge they take in its tail.", "The rest of the states lies in shells that aren't named, such as most elements' outer s, or in no orbital, as between the atoms. Most metals' empty p shells aren't projected on, so their neighbours' counts and shares take in part of that weight.", "The d shell of Y is wide enough to take in part of the neighbours' states, so its weight in the filled states and at the Fermi level can be too high.", "These states are calculated without spin–orbit coupling, which would split Hf 5d."], "caution": "The crystal's structure or ground state is in some doubt; see the notes after the results.", "structure": {"cell": {"a": 5.903, "b": 6.003, "c": 7.179}, "sites": [["Y", "4e", 0, 0.25, 0.6028], ["Hf", "4a", 0, 0, 0], ["Rh", "4c", 0.25, 0.25, 0.25]], "relaxed_in": "r²SCAN", "starting_structure": "a calculated one from the Alexandria database"}, "values": {"filled_shells": {"Y 4d": {"electrons_per_atom": 2.1, "centre_eV": -1.81, "lower_mark_eV": -3.8, "upper_mark_eV": -0.3}, "Hf 5d": {"electrons_per_atom": 3.0, "centre_eV": -1.91, "lower_mark_eV": -3.8, "upper_mark_eV": -0.3}, "Rh 4d": {"electrons_per_atom": 8.3, "centre_eV": -2.8, "lower_mark_eV": -3.9, "upper_mark_eV": -1.6}}, "states_at_the_fermi_level_per_eV_per_atom": 0.79, "mean_states_per_eV_per_atom_in_ranges_from_the_fermi_level": {"−1.5 to 0 eV": 0.77, "−0.3 to 0 eV": 0.71, "0 to 0.3 eV": 0.8, "0 to 1.5 eV": 0.83}, "shares_at_the_fermi_level_percent": {"Hf 5d": 42, "Y 4d": 35, "Rh 4d": 11, "the rest": 13}, "states_at_the_fermi_level_per_eV_per_atom_of_its_element": {"Y 4d": 0.83, "Hf 5d": 0.99, "Rh 4d": 0.25}}, "ground_state": {"method": "r²SCAN", "program": "our DFT code", "energy_above_hull_meV_per_atom": 84, "magnetic_order": "none"}, "notes_on_the_results": {"notes": ["Within 1.5 eV of the Fermi level the density of states, per eV and atom and averaged over about 0.1 eV, is highest (1.32) at the upper end of that range. Within 1.5 eV of the Fermi level it is lowest (0.54) at −1.10 eV.", "The remaining notes are on the crystal's structure and ground state.", "The crystal lies 84 meV per atom above another structure of this formula, one built by analogy with a form of TbRhSb, in space group Pnma."]}, "run_times": {"this_property": ["Our DFT code, r²SCAN single point with density of states (6 atoms, 9×9×9 k-mesh, 16×16×16 k-mesh for the density of states): 15 s on 16 vCPUs (AMD EPYC)."]}}